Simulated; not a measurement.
{"material": "Al0.67Sc0.33N with In on 12.5% of the cation sites, stress-free", "series": ["Wurtzites with 6 In on cation sites, in a cell of 48 formula units, stress-free: the host changes", "Al0.67Sc0.33N with 6 X on cation sites, in a cell of 48 formula units, stress-free: the element X changes", "Al0.67Sc0.33N with n In on cation sites, in a cell of 48 formula units, stress-free: the number n changes"], "method": "Plane-wave PAW DFT in our DFT code, with static nuclei, in a neutral periodic cell of 48 formula units, Al26Sc16In6N48. Structures were searched with the learned potential PET-MAD, which also proposed the steps, and relaxed on r²SCAN+rVV10's forces at the k-point (¼, ¼, ¼). Values in r²SCAN, PBEsol and LDA are each relaxed again in that functional, on its own lattice, and HSE06's are single points on the r²SCAN+rVV10 structures. Energies, gaps and charges are taken on four k-points that include Γ, after a search for lower electronic states, which also tries spin in the main method, and in the others if the gap is narrow. A gap is between the last filled and the first empty level there, a defect's included. The smooth cutoff is centred at 570 eV, or 510 eV in HSE06. The cell's size and c/a are free, and it keeps its hexagonal or cubic shape. The cations are in one fixed quasi-random arrangement. Coordinations are Hoppe's effective ones, with their weighted bond lengths. The layered structure is the wurtzite's own cell, relaxed with each column's mean buckling held at zero, so it needn't be a minimum. Rock salt and zinc blende have a quasi-random arrangement of their own. Two cells' levels are lined up by the mean electrostatic potential at their N atoms. There is no vibrational, surface or interface energy.", "known_errors": ["The checks against measurements give mean differences, for r²SCAN+rVV10 unless another method is named. Our marks were set beforehand. A value's is in brackets, and changes between compositions or stresses have to be within 50% of their size, with 80% going the right way.", "The lattice constant a, against AlScN and GaScN films: 0.8% off on 13 values (mark 1%); the changes are 31% off; 9 of 9 go the right way. This met our marks.", "The ratio c/a, against AlScN, AlBN, GaScN and ZnMgO films: 0.9% off on 20 values (mark 1.5%); the changes are 33% off; 12 of 12 go the right way. This met our marks.", "The HSE06 gap, against AlScN, AlBN, AlYN and ZnMgO films: 12% off on 13 values (mark 10%); the changes are 39% off; 7 of 8 go the right way. This missed our marks.", "The dopant's share past which rock salt is lower than wurtzite, against where it first appears in films: 33% off on 4 values (mark 25%). This missed our marks. It's 49% against 35 to 40% in AlScN, 37% against 58% in ZnMgO, and 19% against 30% in AlCrN.", "Other dopants weren't checked, nor the effects of vacancies or strain.", "VASP's r²SCAN+rVV10 differs by 1% on 7 energies (of 339 meV per formula unit on average).", "In undoped crystals, on 33 energies (of 350 meV per formula unit on average), the differences from the RPA are 3% for r²SCAN+rVV10, 5% for r²SCAN, 9% for PBEsol, 6% for LDA and 4% for HSE06.", "A doped cell's stress-free phases are searched twice, the second time harder. So a lower form may remain.", "Another quasi-random arrangement of the dopants changed 36 energies between phases by 5% on average, and 27 meV per formula unit at most."], "energy_over_the_wurtzite_phase_meV_per_formula_unit": {"layered hexagonal (held flat)": {"r²SCAN+rVV10": 108.4, "r²SCAN": 119.6, "PBEsol": 78.4, "LDA": 70.5, "HSE06": 111.6, "methods_agree_on_the_sign": "yes"}, "rock salt": {"r²SCAN+rVV10": 169.3, "r²SCAN": 217.0, "PBEsol": 109.4, "LDA": 89.7, "HSE06": 192.8, "methods_agree_on_the_sign": "yes"}, "zinc blende": {"r²SCAN+rVV10": 94.7, "r²SCAN": 93.5, "PBEsol": 87.3, "LDA": 90.2, "HSE06": 97.6, "methods_agree_on_the_sign": "yes"}}, "lowest_of_these": {"r²SCAN+rVV10": "wurtzite", "r²SCAN": "wurtzite", "PBEsol": "wurtzite", "LDA": "wurtzite", "HSE06": "wurtzite"}, "changes": {"from": "AlN with Sc on 33.3% of the cation sites, stress-free", "the layered hexagonal (held flat) phase's energy over the wurtzite phase's, in meV per formula unit": {"r²SCAN+rVV10": 32.8, "r²SCAN": 33.3, "PBEsol": 37.7, "LDA": 39.5, "HSE06": 37.5, "methods_agree_on_the_sign": "yes"}, "the rock salt phase's energy over the wurtzite phase's, in meV per formula unit": {"r²SCAN+rVV10": 67.4, "r²SCAN": 69.6, "PBEsol": 83.0, "LDA": 86.4, "HSE06": 83.8, "methods_agree_on_the_sign": "yes"}, "the zinc blende phase's energy over the wurtzite phase's, in meV per formula unit": {"r²SCAN+rVV10": -8.9, "r²SCAN": -8.6, "PBEsol": -11.6, "LDA": -13.0, "HSE06": -9.3, "methods_agree_on_the_sign": "yes"}, "the wurtzite phase's gap, in eV": {"r²SCAN+rVV10": -0.35, "r²SCAN": -0.39, "PBEsol": -0.34, "LDA": -0.14, "HSE06": -0.49, "methods_agree_on_the_sign": "yes"}, "the wurtzite phase's last filled and first empty levels, in eV": {"HSE06": [0.27, -0.22]}}, "phases": {"wurtzite": {"search": "PET-MAD relaxed 51 starts, of which 51 kept this phase, and r²SCAN+rVV10 refined 2.", "r²SCAN+rVV10": {"a_A": 3.311, "c_A": 5.095, "c_over_a": 1.539, "mean_u": 0.3936, "least_and_most_buckling_of_a_column_A": [0.38, 0.67], "volume_per_cation_site_A3": 24.18, "by_element": {"Al": {"coordination": 4.0, "bond_A": 1.911, "bader_charge_e": 2.49}, "Sc": {"coordination": 4.0, "bond_A": 2.083, "bader_charge_e": 1.89}, "In": {"coordination": 4.0, "bond_A": 2.139, "bader_charge_e": 1.53}, "N": {"coordination": 3.7, "bond_A": 1.972, "bader_charge_e": -2.17}}}, "r²SCAN": {"a_A": 3.314, "c_A": 5.114}, "PBEsol": {"a_A": 3.313, "c_A": 5.089}, "LDA": {"a_A": 3.289, "c_A": 5.034}, "gap_eV": {"r²SCAN+rVV10": 3.35, "r²SCAN": 3.36, "PBEsol": 2.85, "LDA": 3.0, "HSE06": 4.09}}, "layered hexagonal (held flat)": {"r²SCAN+rVV10": {"a_A": 3.482, "c_A": 4.381, "c_over_a": 1.258, "mean_u": 0.5, "least_and_most_buckling_of_a_column_A": [0.0, 0.0], "volume_per_cation_site_A3": 23.0, "by_element": {"Al": {"coordination": 4.4, "bond_A": 1.979, "bader_charge_e": 2.51}, "Sc": {"coordination": 4.8, "bond_A": 2.125, "bader_charge_e": 1.89}, "In": {"coordination": 4.9, "bond_A": 2.184, "bader_charge_e": 1.6}, "N": {"coordination": 4.4, "bond_A": 2.042, "bader_charge_e": -2.19}}}, "r²SCAN": {"a_A": 3.488, "c_A": 4.389}, "PBEsol": {"a_A": 3.486, "c_A": 4.368}, "LDA": {"a_A": 3.459, "c_A": 4.326}, "gap_eV": {"r²SCAN+rVV10": 2.11, "r²SCAN": 2.12, "PBEsol": 1.72, "LDA": 1.68, "HSE06": 2.95}, "last_filled_and_first_empty_levels'_shifts_from_the_wurtzite_phase_eV": {"HSE06": [1.11, -0.03]}}, "rock salt": {"search": "PET-MAD relaxed 51 starts, of which 51 kept this phase, and r²SCAN+rVV10 refined 2.", "r²SCAN+rVV10": {"a_A": 4.297, "volume_per_cation_site_A3": 19.84, "by_element": {"Al": {"coordination": 5.7, "bond_A": 2.085, "bader_charge_e": 2.52}, "Sc": {"coordination": 5.8, "bond_A": 2.184, "bader_charge_e": 1.9}, "In": {"coordination": 5.8, "bond_A": 2.224, "bader_charge_e": 1.66}, "N": {"coordination": 5.7, "bond_A": 2.128, "bader_charge_e": -2.21}}}, "r²SCAN": {"a_A": 4.305}, "PBEsol": {"a_A": 4.295}, "LDA": {"a_A": 4.259}, "gap_eV": {"r²SCAN+rVV10": 1.92, "r²SCAN": 1.94, "PBEsol": 1.49, "LDA": 1.4, "HSE06": 2.75}, "last_filled_and_first_empty_levels'_shifts_from_the_wurtzite_phase_eV": {"HSE06": [0.9, -0.44]}}, "zinc blende": {"search": "PET-MAD relaxed 51 starts, of which 51 kept this phase, and r²SCAN+rVV10 refined 2.", "r²SCAN+rVV10": {"a_A": 4.604, "volume_per_cation_site_A3": 24.4, "by_element": {"Al": {"coordination": 4.0, "bond_A": 1.916, "bader_charge_e": 2.48}, "Sc": {"coordination": 4.0, "bond_A": 2.078, "bader_charge_e": 1.87}, "In": {"coordination": 4.0, "bond_A": 2.138, "bader_charge_e": 1.48}, "N": {"coordination": 3.8, "bond_A": 1.977, "bader_charge_e": -2.15}}}, "r²SCAN": {"a_A": 4.612}, "PBEsol": {"a_A": 4.604}, "LDA": {"a_A": 4.566}, "gap_eV": {"r²SCAN+rVV10": 3.19, "r²SCAN": 3.22, "PBEsol": 2.76, "LDA": 2.76, "HSE06": 3.93}, "last_filled_and_first_empty_levels'_shifts_from_the_wurtzite_phase_eV": {"HSE06": [-0.17, -0.33]}}}, "r²SCAN+rVV10_structure_of_the_wurtzite_phase": {"cell_A": [[9.933, 0.0, 0.0], [0.0, 11.47, 0.0], [0.0, 0.0, 10.189]], "fractional_positions": {"Al": "0.9994 0.0080 0.0018; 0.1665 0.2388 0.0089; 0.9945 0.1566 0.2487; 0.9911 0.0065 0.5018; 0.9945 0.1587 0.7573; 0.1580 0.9280 0.2549; 0.9951 0.4984 0.5077; 0.9958 0.6727 0.7540; 0.1595 0.9225 0.7508; 0.3387 0.1647 0.2586; 0.5060 0.4060 0.2643; 0.5131 0.2459 0.5016; 0.3412 0.4973 0.0168; 0.4984 0.7533 0.9995; 0.5092 0.9210 0.2571; 0.5081 0.7536 0.5035; 0.5035 0.9136 0.7450; 0.8345 0.2381 0.0039; 0.6669 0.1615 0.2570; 0.6704 0.0027 0.5029; 0.8294 0.2416 0.5026; 0.6727 0.1592 0.7478; 0.8316 0.9286 0.2525; 0.6695 0.4999 0.5027; 0.6672 0.6753 0.7527; 0.8369 0.9245 0.7512", "Sc": "0.1670 0.4082 0.2357; 0.9995 0.4942 0.9931; 0.1641 0.7573 0.9879; 0.1602 0.7575 0.5045; 0.3306 0.9965 0.0074; 0.5007 0.2505 0.0001; 0.3372 0.9944 0.4826; 0.3345 0.1578 0.7419; 0.5038 0.4162 0.7361; 0.3379 0.6782 0.2399; 0.3362 0.5042 0.4813; 0.3403 0.6721 0.7501; 0.6661 0.0005 0.9942; 0.8307 0.4042 0.2548; 0.8317 0.7613 0.9865; 0.6631 0.6699 0.2456", "In": "0.1581 0.2479 0.4947; 0.1706 0.4143 0.7621; 0.9973 0.6744 0.2478; 0.8309 0.4080 0.7424; 0.6630 0.4991 0.0000; 0.8246 0.7564 0.5060", "N": "0.9967 0.0006 0.1897; 0.1661 0.2256 0.1984; 0.9798 0.1602 0.4342; 0.1508 0.4268 0.4403; 0.9981 0.0015 0.6899; 0.1508 0.2373 0.7045; 0.0005 0.1682 0.9466; 0.1835 0.4052 0.9807; 0.9932 0.4969 0.1914; 0.1694 0.7740 0.1933; 0.9970 0.6552 0.4570; 0.1447 0.9291 0.4392; 0.0014 0.5151 0.6960; 0.1549 0.7590 0.7140; 0.9970 0.6654 0.9385; 0.1531 0.9322 0.9364; 0.3370 0.0002 0.2227; 0.5028 0.2454 0.2081; 0.3508 0.1731 0.4465; 0.5172 0.4066 0.4533; 0.3325 0.9811 0.6922; 0.5170 0.2383 0.6890; 0.3255 0.1660 0.9473; 0.4830 0.4188 0.9390; 0.3520 0.4934 0.2091; 0.5031 0.7711 0.1834; 0.3435 0.6857 0.4492; 0.5232 0.9106 0.4429; 0.3350 0.5054 0.6828; 0.5167 0.7576 0.6885; 0.3424 0.6583 0.9639; 0.4956 0.9061 0.9312; 0.6650 0.0043 0.2011; 0.8308 0.2292 0.1908; 0.6690 0.1635 0.4449; 0.8327 0.4105 0.4656; 0.6685 0.9975 0.6947; 0.8354 0.2272 0.6876; 0.6763 0.1703 0.9335; 0.8335 0.3950 0.9547; 0.6568 0.4905 0.2101; 0.8255 0.7731 0.1932; 0.6520 0.6578 0.4471; 0.8320 0.9340 0.4411; 0.6675 0.5201 0.6891; 0.8328 0.7583 0.7203; 0.6531 0.6764 0.9394; 0.8462 0.9345 0.9347"}}, "run_times": ["one phase's search with PET-MAD, and its r²SCAN+rVV10 relaxations in our DFT code, 6 runs (96 atoms): 121 to 269 s each on 8 vCPUs (AMD EPYC).", "one route's r²SCAN+rVV10 relaxations and elastic bands in our DFT code, with starts and steps from PET-MAD (96 atoms): 1,029 s on 8 vCPUs (AMD EPYC).", "r²SCAN+rVV10 single points in our DFT code, with a search for lower electronic states and Bader charges (96 atoms): 401 s on 16 vCPUs (AMD EPYC).", "the phases, bands and saddle relaxed again in r²SCAN, in our DFT code, with steps from PET-MAD (96 atoms): 810 s on 8 vCPUs (AMD EPYC).", "r²SCAN single points in our DFT code, with a search for lower electronic states (96 atoms): 175 s on 16 vCPUs (AMD EPYC).", "the phases, bands and saddle relaxed again in PBEsol, in our DFT code, with steps from PET-MAD (96 atoms): 442 s on 8 vCPUs (AMD EPYC).", "PBEsol single points in our DFT code, with a search for lower electronic states (96 atoms): 40 s on 16 vCPUs (AMD EPYC).", "the phases, bands and saddle relaxed again in LDA, in our DFT code, with steps from PET-MAD (96 atoms): 491 s on 8 vCPUs (AMD EPYC).", "LDA single points in our DFT code, with a search for lower electronic states (96 atoms): 55 s on 16 vCPUs (AMD EPYC).", "HSE06 single points in our DFT code, with a search for lower electronic states (96 atoms): 39 s on one H200."]}